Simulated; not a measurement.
{"formula": "SrZn2As2", "space_group": "P-3m1", "property": "self-trapping of a carrier as a small polaron", "of": {"carrier": "electron"}, "method": {"name": "r²SCAN supercell at one k-point, searched from several distortions in PBEsol, with the carrier's self-interaction avoided by taking its energy from an orbital of the distorted, neutral cell and its forces from a run with a twentieth of it", "program": "VASP 6.6.1, with our DFT code for the permittivities", "known_error": "In 34 cases in oxides and halides, of which only three were free holes, it agreed with measurement on whether a carrier traps itself."}, "notes": ["A starting distortion around a single atom was calculated for Zn and Sr, and for no other element."], "caution": "The crystal's structure or ground state is in some doubt; see the notes after the results.", "values": {"trapping_energy_eV": 0.0}, "structure": {"cell": {"a": 4.214, "c": 7.271}, "sites": [["Sr", "1a", 0, 0, 0], ["Zn", "2d", "1/3", "2/3", 0.3713], ["As", "2d", "1/3", "2/3", 0.7278]], "relaxed_in": "r²SCAN", "starting_structure": "a calculated one from the Materials Project"}, "ground_state": {"method": "r²SCAN", "program": "our DFT code", "energy_above_hull_meV_per_atom": 0, "magnetic_order": "none"}, "notes_on_the_results": {"notes": ["The supercell has 50 atoms, and its images lie 10.3 Å apart. In that cell, at one mean-value k-point, away from Γ, VASP relaxed three starting distortions with PBEsol, in which none bound the electron, and then the likeliest of them with r²SCAN. In r²SCAN, at that k-point, the undistorted cell's lowest empty orbital is 39% on Zn, 34% on Sr and 26% on As, counting only what lies within spheres about the atoms, which would miss much of it if it is s-like.", "No self-trapped electron was found. From the likeliest starting structure it spread too far to count as localised in both functionals, even when the forces that it exerts on the atoms were artificially increased. So the trapping energy is given as 0. A large polaron, wider than the cell, isn't ruled out.", "The remaining notes are on the crystal's structure and ground state.", "Learned potentials relaxed some other structures of this formula and put them higher, and DFT didn't calculate them, so one may still be lower.", "At its size, the gap in r²SCAN is typically 20 to 40% too narrow, by our tests, and can be under half the real one."]}, "run_times": {"this_property": ["Our DFT code, r²SCAN single point (5 atoms, 144 k-points): 5 s on 4 vCPUs (Intel Xeon 6975P-C).", "Our DFT code, r²SCAN DFPT Γ-point phonons, permittivity and Born charges with their ground state (5 atoms, 375 k-points, further k-points of its own for the field's response): 43 s on 16 vCPUs (AMD EPYC)."]}}